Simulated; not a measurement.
{"formula": "TiV5Mo4", "space_group": "P4/mmm", "property": "electric field gradients and quadrupole couplings", "method": {"name": "r²SCAN", "program": "dft", "known_error": "In our tests on 74 crystals, none a known magnet or with a U, 83 quadrupole couplings lay typically 10% from the measured ones, but small ones can be far off, and in four salts with nearly degenerate d orbitals Fe's Mössbauer splittings were mostly 1.6 to 3 times too large."}, "notes": ["The gradients are for atoms at rest. Vzz is the tensor's principal value of largest size. A coupling is the size of eQVzz/h, for the isotope's tabulated quadrupole moment Q (Stone, IAEA, INDC(NDS)-0833, 2021). A site's number counts its element's sites in the structure's order.", "The gradients are those of the magnetic state, whose order, uneven filling of the orbitals or slight distortion can give a site a gradient or an asymmetry that the structure's symmetry forbids. Where it makes a site's atoms differ, the largest is given. An NQR line leaves out the hyperfine field of that order, which would split it.", "The remaining notes are on the crystal's structure and ground state.", "r²SCAN can give a metal moments that are too large, or that the real one lacks, and can choose the wrong order."], "caution": "Some of these results are doubtful; see the notes after them.", "values": {"sites": {"Ti": {"Vzz_1e21_V_per_m2": -0.89, "asymmetry": 0.0, "isotope": "49Ti", "quadrupole_coupling_size_MHz": 5.3, "highest_NQR_line_MHz": 1.14}, "V1": {"Vzz_1e21_V_per_m2": -0.22, "asymmetry": 0.0, "Vzz_axis": "along c", "isotope": "51V", "quadrupole_coupling_size_MHz": 0.279, "highest_NQR_line_MHz": 0.06}, "V2": {"Vzz_1e21_V_per_m2": 1.11, "asymmetry": 0.0, "Vzz_axis": "along c", "isotope": "51V", "quadrupole_coupling_size_MHz": 1.39, "highest_NQR_line_MHz": 0.299}, "V3": {"Vzz_1e21_V_per_m2": -0.65, "asymmetry": 0.0, "Vzz_axis": "along c", "isotope": "51V", "quadrupole_coupling_size_MHz": 0.823, "highest_NQR_line_MHz": 0.176}, "Mo1": {"Vzz_1e21_V_per_m2": 0.51, "asymmetry": 0.0, "isotope": "95Mo", "quadrupole_coupling_size_MHz": 0.269, "highest_NQR_line_MHz": 0.081}, "Mo2": {"Vzz_1e21_V_per_m2": 0.3, "asymmetry": 0.0, "isotope": "95Mo", "quadrupole_coupling_size_MHz": 0.161, "highest_NQR_line_MHz": 0.048}}}, "structure": {"cell": {"a": 3.068, "c": 15.436}, "sites": [["Ti", "1a", 0, 0, 0], ["V", "1d", 0.5, 0.5, 0.5], ["V", "2h", 0.5, 0.5, 0.1088], ["V", "2h", 0.5, 0.5, 0.303], ["Mo", "2g", 0, 0, 0.2023], ["Mo", "2g", 0, 0, 0.4013]], "relaxed_in": "r²SCAN", "starting_structure": "a calculated one from the Alexandria database"}, "ground_state": {"method": "r²SCAN", "program": "dft", "energy_above_hull_meV_per_atom": 33, "magnetic_order": "ferromagnetic", "kind_of_order_is_decided_in_this_method": false}, "notes_on_the_results": {"notes": ["At V1, a coarser mesh of k-points changes the gradient by 10%.", "By Löwdin's projections, V1's d orbitals hold 3.91 electrons, and dxy + dx²−y² − (dxz + dyz)/2 − dz² is −0.01, with z along the axis of Vzz; V2's d orbitals hold 3.96 electrons, and dxy + dx²−y² − (dxz + dyz)/2 − dz² is +0.01, with z along the axis of Vzz; V3's d orbitals hold 3.91 electrons, and dxy + dx²−y² − (dxz + dyz)/2 − dz² is 0.00, with z along the axis of Vzz. These counts move charge from anions to cations, so they compare only between sites with like neighbours, and to about 0.03 electron. A positive imbalance makes Vzz more positive, but uneven p orbitals, which aren't counted, often outweigh it.", "At Ti, Mo1 and Mo2, a coarser mesh of k-points may change the gradient by up to a quarter, or by 0.04 × 10²¹ V/m² where it is small.", "The remaining notes are on the crystal's structure and ground state.", "The magnetic order is undecided, since the lowest states are too close to rank with confidence."]}, "run_times": {"this_property": ["r²SCAN single point with electric field gradients, 2 runs (10 atoms, spin-polarised): 43 s (1,350 k-points) and 75 s (2,888 k-points) on 16 vCPUs (AMD EPYC).", "r²SCAN single point (10 atoms, 576 k-points, spin-polarised): 92 s on 4 vCPUs (AMD EPYC).", "Together these used 38 vCPU-minutes."]}}